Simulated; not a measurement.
{"formula": "La4Ge3S12", "space_group": "R3c", "property": "Raman spectrum", "method": {"name": "harmonic modes at Γ, from force constants, Born charges and Raman tensors by perturbation theory in r²SCAN, with Placzek's formula for a powder's areas at 532 nm and 300 K, off resonance", "program": "The DFT code, with our own scripts for the modes, their symmetries and their areas", "known_error": "In our tests on 40 insulators, half of 110 measured Raman lines were met within 1.4%, and nine in ten within 7%; the line of largest area was the one that is measured strongest in 8 of 10 crystals (whose spectra we took from memory), and no efficiency was set against a measured one."}, "notes": ["Strongest means of largest area. Widths aren't calculated, and a narrow line may stand taller.", "Only a few kinds of bond are examined in naming a mode's motion, so it may also stretch others.", "Stability away from Γ wasn't calculated.", "The remaining notes are on the crystal's structure and ground state.", "The gap in r²SCAN is typically 20 to 30% too narrow, by our tests."], "caution": "Some of these results are doubtful; see the notes after them.", "values": {"lines_allowed_by_symmetry": 55, "strongest_line_cm-1": 367, "strongest_line_percent_of_area": 13, "strongest_line_efficiency_1e-9_per_cm_per_sr": 630, "total_efficiency_1e-9_per_cm_per_sr": 4800, "lines": [{"frequency_cm-1": 22, "symmetry": "E", "area_percent_of_strongest": null, "kinetic_energy_and_motion": "La 72%, S 22%"}, {"frequency_cm-1": 45, "symmetry": "E", "area_percent_of_strongest": null, "kinetic_energy_and_motion": "La 83%"}, {"frequency_cm-1": 56, "symmetry": "A1", "area_percent_of_strongest": 8, "kinetic_energy_and_motion": "La 83%, S 15%"}, {"frequency_cm-1": 58, "symmetry": "E", "area_percent_of_strongest": 46, "kinetic_energy_and_motion": "La 67%, S 24%"}, {"frequency_cm-1": 69, "symmetry": "E", "area_percent_of_strongest": 12, "kinetic_energy_and_motion": "La 63%, S 27%"}, {"frequency_cm-1": 78, "symmetry": "A1", "area_percent_of_strongest": 1, "kinetic_energy_and_motion": "La 77%, S 19%"}, {"frequency_cm-1": 81, "symmetry": "E", "area_percent_of_strongest": 8, "kinetic_energy_and_motion": "La 54%, S 27%, Ge 19%"}, {"frequency_cm-1": 88, "symmetry": "E", "area_percent_of_strongest": 10, "kinetic_energy_and_motion": "La 77%, S 16%"}, {"frequency_cm-1": 91, "symmetry": "A1", "area_percent_of_strongest": 1, "kinetic_energy_and_motion": "La 71%"}, {"frequency_cm-1": 95, "symmetry": "E", "area_percent_of_strongest": 5, "kinetic_energy_and_motion": "La 40%, Ge 32%, S 28%"}, {"frequency_cm-1": 97, "symmetry": "E", "area_percent_of_strongest": 10, "kinetic_energy_and_motion": "S 62%, La 23%"}, {"frequency_cm-1": 103, "symmetry": "E", "area_percent_of_strongest": 1, "kinetic_energy_and_motion": "S 54%, La 24%, Ge 22%"}, {"frequency_cm-1": 111, "symmetry": "A1", "area_percent_of_strongest": 21, "kinetic_energy_and_motion": "S 55%, Ge 40%; shifts GeS₄ groups"}, {"frequency_cm-1": 115, "symmetry": "E", "area_percent_of_strongest": 5, "kinetic_energy_and_motion": "Ge 43%, S 38%, La 19%; shifts GeS₄ groups"}, {"frequency_cm-1": 116, "symmetry": "A1", "area_percent_of_strongest": 5, "kinetic_energy_and_motion": "S 53%, Ge 38%"}, {"frequency_cm-1": 120, "symmetry": "E", "area_percent_of_strongest": 27, "kinetic_energy_and_motion": "S 47%, Ge 35%, La 18%"}, {"frequency_cm-1": 121, "symmetry": "A1", "area_percent_of_strongest": 2, "kinetic_energy_and_motion": "S 44%, La 35%, Ge 22%"}, {"frequency_cm-1": 123, "symmetry": "E", "area_percent_of_strongest": 5, "kinetic_energy_and_motion": "S 49%, La 38%"}, {"frequency_cm-1": 133, "symmetry": "E", "area_percent_of_strongest": 1, "kinetic_energy_and_motion": "S 42%, Ge 29%, La 28%"}, {"frequency_cm-1": 134, "symmetry": "E", "area_percent_of_strongest": 2, "kinetic_energy_and_motion": "S 73%, La 21%; stretches La–S"}, {"frequency_cm-1": 135, "symmetry": "A1", "area_percent_of_strongest": 2, "kinetic_energy_and_motion": "S 85%; stretches La–S"}, {"frequency_cm-1": 144, "symmetry": "E", "area_percent_of_strongest": 24, "kinetic_energy_and_motion": "S 67%, La 24%; stretches La–S"}, {"frequency_cm-1": 159, "symmetry": "E", "area_percent_of_strongest": 4, "kinetic_energy_and_motion": "S 59%, Ge 31%"}, {"frequency_cm-1": 166, "symmetry": "A1", "area_percent_of_strongest": 37, "kinetic_energy_and_motion": "S 85%; turns GeS₄ groups"}, {"frequency_cm-1": 169, "symmetry": "A1", "area_percent_of_strongest": 4, "kinetic_energy_and_motion": "S 60%, La 26%; stretches La–S"}, {"frequency_cm-1": 171, "symmetry": "E", "area_percent_of_strongest": 3, "kinetic_energy_and_motion": "S 58%, La 23%, Ge 19%"}, {"frequency_cm-1": 178, "symmetry": "E", "area_percent_of_strongest": 4, "kinetic_energy_and_motion": "S 80%; stretches La–S"}, {"frequency_cm-1": 182, "symmetry": "E", "area_percent_of_strongest": 6, "kinetic_energy_and_motion": "S 81%; turns GeS₄ groups"}, {"frequency_cm-1": 189, "symmetry": "E", "area_percent_of_strongest": 6, "kinetic_energy_and_motion": "S 90%; stretches La–S"}, {"frequency_cm-1": 198, "symmetry": "E", "area_percent_of_strongest": 19, "kinetic_energy_and_motion": "S 88%; bends GeS₄ groups"}, {"frequency_cm-1": 200, "symmetry": "A1", "area_percent_of_strongest": 8, "kinetic_energy_and_motion": "S 89%; stretches La–S"}, {"frequency_cm-1": 210, "symmetry": "E", "area_percent_of_strongest": 10, "kinetic_energy_and_motion": "S 87%; bends GeS₄ groups"}, {"frequency_cm-1": 215, "symmetry": "A1", "area_percent_of_strongest": 32, "kinetic_energy_and_motion": "S 83%; bends GeS₄ groups"}, {"frequency_cm-1": 217, "symmetry": "E", "area_percent_of_strongest": 31, "kinetic_energy_and_motion": "S 84%; bends GeS₄ groups"}, {"frequency_cm-1": 224, "symmetry": "E", "area_percent_of_strongest": 2, "kinetic_energy_and_motion": "S 92%; bends GeS₄ groups"}, {"frequency_cm-1": 231, "symmetry": "A1", "area_percent_of_strongest": 7, "kinetic_energy_and_motion": "S 74%, Ge 22%; bends GeS₄ groups"}, {"frequency_cm-1": 233, "symmetry": "E", "area_percent_of_strongest": 7, "kinetic_energy_and_motion": "S 83%; bends GeS₄ groups"}, {"frequency_cm-1": 236, "symmetry": "E", "area_percent_of_strongest": 2, "kinetic_energy_and_motion": "S 81%; bends GeS₄ groups"}, {"frequency_cm-1": 242, "symmetry": "A1", "area_percent_of_strongest": 7, "kinetic_energy_and_motion": "S 89%; bends GeS₄ groups"}, {"frequency_cm-1": 253, "symmetry": "E", "area_percent_of_strongest": 17, "kinetic_energy_and_motion": "S 85%; bends GeS₄ groups"}, {"frequency_cm-1": 262, "symmetry": "E", "area_percent_of_strongest": 12, "kinetic_energy_and_motion": "S 94%; bends GeS₄ groups"}, {"frequency_cm-1": 271, "symmetry": "A1", "area_percent_of_strongest": 6, "kinetic_energy_and_motion": "S 93%; bends GeS₄ groups"}, {"frequency_cm-1": 280, "symmetry": "E", "area_percent_of_strongest": 21, "kinetic_energy_and_motion": "S 92%; bends GeS₄ groups"}, {"frequency_cm-1": 360, "symmetry": "E", "area_percent_of_strongest": 2, "kinetic_energy_and_motion": "S 80%, Ge 20%; stretches Ge–S antisymmetrically"}, {"frequency_cm-1": 366, "symmetry": "E", "area_percent_of_strongest": 45, "kinetic_energy_and_motion": "S 77%, Ge 22%; stretches Ge–S antisymmetrically"}, {"frequency_cm-1": 367, "symmetry": "A1", "area_percent_of_strongest": 100, "kinetic_energy_and_motion": "S 95%; stretches Ge–S"}, {"frequency_cm-1": 369, "symmetry": "E", "area_percent_of_strongest": 41, "kinetic_energy_and_motion": "S 95%; stretches Ge–S"}, {"frequency_cm-1": 375, "symmetry": "E", "area_percent_of_strongest": 19, "kinetic_energy_and_motion": "S 94%; stretches Ge–S"}, {"frequency_cm-1": 379, "symmetry": "A1", "area_percent_of_strongest": 15, "kinetic_energy_and_motion": "S 76%, Ge 24%; stretches Ge–S antisymmetrically"}, {"frequency_cm-1": 390, "symmetry": "A1", "area_percent_of_strongest": 33, "kinetic_energy_and_motion": "S 74%, Ge 26%; stretches Ge–S antisymmetrically"}, {"frequency_cm-1": 396, "symmetry": "E", "area_percent_of_strongest": 12, "kinetic_energy_and_motion": "S 70%, Ge 30%; stretches Ge–S antisymmetrically"}, {"frequency_cm-1": 397, "symmetry": "E", "area_percent_of_strongest": 14, "kinetic_energy_and_motion": "S 72%, Ge 28%; stretches Ge–S antisymmetrically"}, {"frequency_cm-1": 408, "symmetry": "E", "area_percent_of_strongest": 20, "kinetic_energy_and_motion": "S 68%, Ge 32%; stretches Ge–S antisymmetrically"}, {"frequency_cm-1": 411, "symmetry": "E", "area_percent_of_strongest": 3, "kinetic_energy_and_motion": "S 66%, Ge 33%; stretches Ge–S antisymmetrically"}, {"frequency_cm-1": 412, "symmetry": "A1", "area_percent_of_strongest": 3, "kinetic_energy_and_motion": "S 65%, Ge 35%; stretches Ge–S antisymmetrically"}], "optical_modes_by_where_symmetry_allows_them": {"Raman and infrared": "18A1 + 37E", "neither Raman nor infrared": "19A2"}, "mean_electronic_permittivity": 6.42}, "structure": {"cell": {"a": 19.599, "c": 8.142}, "sites": [["La", "6a", 0, 0, 0], ["La", "18b", 0.0032, 0.2311, 0.2056], ["Ge", "18b", 0.1462, 0.4667, 0.3222], ["S", "18b", 0.0633, 0.3946, 0.5182], ["S", "18b", 0.0857, 0.2011, 0.501], ["S", "18b", 0.1242, 0.0606, 0.7506], ["S", "18b", 0.1539, 0.3794, 0.1645]], "relaxed_in": "r²SCAN", "starting_structure": "a calculated one from the Materials Project"}, "ground_state": {"method": "r²SCAN", "program": "dft", "energy_above_hull_meV_per_atom": 0, "magnetic_order": "none"}, "notes_on_the_results": {"notes": ["Its lines under 50 cm⁻¹ aren't counted among the strongest, in the shares or in the efficiencies. They lie close to the laser's own line, and their areas go nearly as the inverse square of an unsure frequency. As calculated, and in percent of the strongest line above 50 cm⁻¹, those areas are 60 at 22 and 2 at 45 cm⁻¹.", "A spectrum might not resolve the strongest and the lines at 365.9 and 369.1 cm⁻¹. As one line, they would have an efficiency of 1184 × 10⁻⁹ per cm and steradian, but only vibrations that symmetry makes equal count as one line here.", "In the vibration at 367 cm⁻¹, with the largest move of an atom taken as 0.1 Å, the first-order changes of length include 0.00 to +0.11 Å for Ge–S (2.20 to 2.25 Å long, and changing most at 2.21) and −0.08 to +0.01 Å for La–S (2.90 to 3.43 Å long, and changing most at 2.90).", "For the three strongest lines above 50 cm⁻¹, the sites with at least 15% of the kinetic energy are: S1 (52%) and S2 (29%) in the A1 line at 367 cm⁻¹; La1 (58%) in the E line at 58 cm⁻¹; S3 (72%) and Ge (22%) in the E line at 366 cm⁻¹. An element's sites are numbered in the structure's order.", "With a least direct gap of only 2.44 eV in r²SCAN, the Raman strengths are rough, and in our test a gap of 1.2 eV gave ZnO the wrong strongest line. They grow fast as a gap narrows, so any error in the gap shows in them, and a laser of 2.33 eV that is near the real gap, or above it, gives other strengths, by resonance.", "Polar modes are given at their transverse frequencies, with only the Raman area that is scattered within about 15 cm⁻¹ of those. Their longitudinal and oblique waves scatter at other frequencies, up to 422 cm⁻¹, and are left out of the lines, the total and the shares."]}, "run_times": {"this_property": ["r²SCAN DFPT Γ-point phonons, permittivity and Born charges with their ground state (38 atoms, 20 k-points, further k-points of its own for the field's response): 3.9 min on 16 vCPUs (AMD EPYC).", "r²SCAN DFPT Γ-point phonons with their ground state (38 atoms, 112 k-points): 14 min on 16 vCPUs (AMD EPYC).", "r²SCAN DFPT Raman tensors and χ⁽²⁾ with their ground state (38 atoms, 3×3×3 k-mesh, further k-points of its own for the field's response): 4.6 min on 16 vCPUs (Intel Xeon).", "Together these used 6.1 vCPU-hours."]}}